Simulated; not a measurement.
{"formula": "HfV(PO4)3", "space_group": "R3c", "property": "relaxed structure and formation energy", "method": {"name": "r²SCAN", "program": "dft", "known_error": "On oxides and halides in our tests, it missed measured formation enthalpies by 0.07 eV per atom and volumes by 1% on average. Its competing phases and elements may have used any of our builds. Put on one zero, their energies agreed within 0.13 meV per atom in nine of ten, but about one magnetic run in fifty ended in another state."}, "notes": ["The values with spin–orbit coupling rest on a further run, with no atom moved. All the others leave it out.", "The hull is built from a list of measured and predicted phases of these elements, in the same method. Most of those were relaxed by a learned potential and then loosely by DFT, which in a few left the potential's cell as it was.", "In our tests the cohesive energies of 22 transition metals missed by 0.4 eV per atom on average, and a compound carries its elements' errors in proportion.", "A label such as O1 counts that element's sites, in the structure's order.", "The formation energy is relative to hcp Hf, bcc V, black P (measured enthalpies usually start from red P or else from white P, which lies higher) and O₂ molecules.", "Our list of phases has no other structure of this formula, so none was compared.", "The gap in r²SCAN is typically 20 to 30% too narrow, by our tests."], "structure": {"cell": {"a": 8.623, "c": 21.953}, "sites": [["Hf", "6a", 0, 0, -0.0052], ["V", "6a", 0, 0, 0.2172], ["P", "18b", 0.0673, 0.3771, 0.2754], ["O", "18b", 0.0125, 0.1917, 0.5521], ["O", "18b", 0.0599, 0.1943, 0.2644], ["O", "18b", 0.1279, 0.4564, 0.6178], ["O", "18b", 0.1873, 0.4643, 0.3313]], "relaxed_in": "r²SCAN", "before_relaxation": {"source": "a guess, made by putting other elements into a known structure and scaling its cell", "space_group": "R3c", "cell": {"a": 8.706, "c": 22.366}, "sites": [["Hf", "6a", 0, 0, 0], ["V", "6a", 0, 0, 0.2149], ["P", "18b", 0.0524, 0.3813, 0.2745], ["O", "18b", 0.0246, 0.1981, 0.5537], ["O", "18b", 0.0362, 0.1985, 0.2644], ["O", "18b", 0.151, 0.4629, 0.6181], ["O", "18b", 0.1698, 0.4684, 0.3295]]}}, "values": {"formation_energy_eV_per_atom": -2.649, "energy_above_hull_meV_per_atom": 51, "cohesive_energy_eV_per_atom": 5.9, "band_gap_eV": 1.65, "gap_is_direct": true, "least_direct_gap_eV": 1.65, "density_g_per_cm3": 3.62, "volume_Å3_per_atom": 13.86, "magnetic_order": "none", "formation_energy_with_spin_orbit_eV_per_atom": -2.648, "band_gap_with_spin_orbit_eV": 1.64, "least_direct_gap_with_spin_orbit_eV": 1.64, "dimensions_of_bonding": 3, "is_polar": true, "nearest_neighbours_Å": {"P–O": 1.5, "V–O": 1.81, "Hf–O": 2.03}, "neighbours": {"Hf": "6 O (3 at 2.03 and 3 at 2.04 Å) [HfO₆ octahedron, angles 86 to 100°]", "V": "6 O (3 at 1.81 and 3 at 1.94 Å) [VO₆ octahedron]", "P": "4 O at 1.50 to 1.56 Å", "O1 and O3": "1 P at 1.50 to 1.52 Å and 1 Hf at 2.03 to 2.04 Å (P–O–Hf 157°)", "O2 and O4": "1 P at 1.54 to 1.56 Å and 1 V at 1.81 to 1.94 Å (P–O–V 150 to 153°)"}, "lowest_mixture_of_other_formulas": [{"formula": "HfP2O7", "space_group": "P2_1/c", "share_of_atoms": 0.588, "formation_energy_eV_per_atom": -2.886, "structure_is_from": "the Materials Project"}, {"formula": "VO(PO4)", "space_group": "P4/n", "share_of_atoms": 0.412, "formation_energy_eV_per_atom": -2.433, "structure_is_from": "the Materials Project"}], "energy_above_that_mixture_meV_per_atom": 51}, "notes_on_the_results": {"notes": ["DFT reaches this structure both by itself and after a learned potential has taken the relaxation's first steps. No distortion of lower symmetry was looked for, except any that an order of spins or orbitals brings, so the crystal may be unstable against one.", "Through its 6 O, Hf shares corners with 6 P. Through its 6 O, V shares corners with 6 P. Through its 4 O, P shares corners with 2 Hf and 2 V.", "No moments survive from a start with parallel spins.", "The band gap is direct, at the zone-boundary point k = (0, 0.5, 1). The valence bands are as high at Γ, to within 0.01 eV. Here k is in the reciprocal axes of the conventional cell."]}, "run_times": {"relaxation_and_ground_state": ["The learned potential PET-OMat, first guess at the structure, which DFT may not use (34 atoms): 13 s on 4 vCPUs (AMD EPYC).", "r²SCAN single point, 3 runs (34 atoms): from 17 s (16 k-points) to 38 s (3×3×3 k-mesh, spin-polarised) on 4 vCPUs (AMD EPYC), summing to 92 s.", "r²SCAN single point (34 atoms, 108 k-points): 17 s on 16 vCPUs (AMD EPYC).", "r²SCAN relaxation, 2 runs (34 atoms): 10 s (16 k-points, 9 steps) and 24 s (3×3×3 k-mesh, 10 steps) on 16 vCPUs (AMD EPYC).", "r²SCAN single point with band energies, 2 runs (34 atoms, 3×3×3 k-mesh): 16 s (bands at 20 k-points) and 21 s (bands at 35 k-points) on 16 vCPUs (AMD EPYC).", "r²SCAN+SOC single point with band energies (34 atoms, 16 k-points, bands at 8 k-points): 25 s on 16 vCPUs (AMD EPYC).", "Together these used 37 vCPU-minutes."]}}